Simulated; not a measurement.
{"formula": "LaAgZnAl", "space_group": "F-43m", "property": "Bader charges", "method": {"name": "r²SCAN, with Bader's analysis of the density", "program": "our DFT code", "known_error": "In our tests on over 100 crystals, our DFT code's and VASP's mean charges of an element differed by 0.01 e in the median, and by about 0.3 e at most, in perchlorates, where our DFT code's match a calculation with all the electrons."}, "notes": ["A Bader charge is not an oxidation state: in a salt it's usually smaller, and in an alloy it also counts how the atoms share the space.", "Our own script averages the atoms' charges, and gives any maximum of the density on a bond between two like atoms of a non-metal or metalloid to those atoms.", "Electrons between the atoms, as in an electride, count as an atom's unless the density has a maximum there."], "structure": {"cell": {"a": 6.976}, "sites": [["La", "4a", 0, 0, 0], ["Ag", "4c", 0.25, 0.25, 0.25], ["Zn", "4d", 0.75, 0.75, 0.75], ["Al", "4b", 0.5, 0.5, 0.5]], "relaxed_in": "r²SCAN", "starting_structure": "a calculated one from the Alexandria database"}, "values": {"mean_charges_e": {"La": 1.33, "Ag": -0.86, "Zn": -0.55, "Al": 0.08}, "mean_basin_volumes_Å3": {"La": 21.3, "Ag": 23.4, "Zn": 20.4, "Al": 19.8}}, "ground_state": {"method": "r²SCAN", "program": "our DFT code", "energy_above_hull_meV_per_atom": 124, "magnetic_order": "none"}, "run_times": {"this_property": ["Our DFT code, r²SCAN single point with Bader charges (4 atoms, 14×14×14 k-mesh): 16 s on 4 vCPUs (Intel Xeon)."]}}